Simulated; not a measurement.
{"formula": "C10H10Cl4MnN2", "space_group": "C2/c", "property": "phonon spectrum", "method": {"name": "harmonic phonons by finite displacements in r²SCAN+rVV10", "program": "The DFT code for the forces and phonopy 4.13 for the interpolation, with our own scripts for the force constants and sums", "known_error": "In our tests of r²SCAN on magnetic insulators, mostly with a U, the highest optical frequency at Γ, without any longitudinal shift, was typically 1% from the measured one and at worst 35% (17 crystals), and the entropy, which lacks the spins' part, up to 22% too low (4)."}, "notes": ["The force constants are from frozen waves at 6 distinct wavevectors, on a superlattice that is at least 13 Å across.", "The LO–TO splitting is from Born charges and ε∞ found by perturbation theory with PBEsol+U, on the crystal as relaxed in PBEsol+U, with a U of 3.9 eV on Mn, so the longitudinal modes and the highest frequency are less sure than the rest.", "The optical frequencies at Γ are without the shift of the longitudinal modes.", "The sums over the modes are given whether or not the crystal survives to each temperature, and leave out anharmonicity, thermal expansion and the spins' part.", "An instability between the calculated wavevectors could be missed, as could a weak one to a uniform strain.", "The Debye temperature is that of a Debye spectrum with the same mean frequency, and can lie far from the usual one, which rests on the sound waves.", "The dispersion's lines are in the reciprocal axes of the conventional cell, and run from Γ up to the wave that doubles the primitive cell. A point with * is interpolated, which is least sure for the lowest branches, and can make a real mode imaginary. At ζ = 0 the longitudinal modes have their shift for that direction. Only the lowest and the highest modes are listed, and … stands for the rest.", "Wavevectors q are in the reciprocal axes of the conventional cell.", "The remaining notes are on the crystal's structure and ground state.", "Without a U, the gap in r²SCAN+rVV10 of a compound with moments on an open d shell can be several times too narrow.", "r²SCAN+rVV10 can choose the wrong magnetic order, or give one to a crystal that really has none."], "caution": "Some of these results are doubtful; see the notes after them.", "values": {"has_imaginary_modes": null, "highest_frequency_cm-1": 3275, "optical_frequencies_at_gamma_cm-1": [54, 55, 58, 67, 73, 78, 80, 81, 84, 85, 91, 98, 98, 103, 104, 108, 111, 115, 121, 131, 134, 136, 142, 146, 147, 149, 153, 157, 161, 161, 165, 166, 173, 185, 185, 187, 194, 195, 206, 207, 217, 217, 226, 228, 231, 274, 278, 338, 340, 406, 410, 414, 414, 417, 419, 481, 484, 569, 574, 625, 625, 649, 650, 663, 664, 731, 733, 748, 753, 776, 776, 801, 815, 844, 849, 880, 889, 890, 892, 953, 957, 961, 964, 1004, 1007, 1009, 1009, 1019, 1023, 1023, 1030, 1033, 1033, 1038, 1038, 1055, 1058, 1070, 1072, 1088, 1089, 1106, 1108, 1122, 1123, 1202, 1206, 1218, 1220, 1225, 1229, 1238, 1243, 1308, 1309, 1317, 1318, 1340, 1340, 1367, 1372, 1390, 1394, 1482, 1482, 1505, 1506, 1529, 1530, 1539, 1540, 1609, 1609, 1620, 1621, 1661, 1661, 1661, 1662, 3169, 3169, 3179, 3179, 3191, 3191, 3192, 3192, 3207, 3207, 3217, 3217, 3226, 3226, 3227, 3228, 3243, 3244, 3246, 3249], "highest_longitudinal_frequency_at_gamma_cm-1": 3275, "frequencies_at_zone_boundary_cm-1": {"q = (1, 0, 0)": [17, 35, 42, 47, 49, 53, 58, 59, 67, 73, 86, 89, 98, 99, 102, 103, 106, 110, 113, 114, 120, 125, 126, 131, 132, 140, 141, 142, 147, 151, 157, 160, 164, 165, 173, 173, 182, 184, 185, 187, 187, 205, 215, 220, 226, 230, 232, 234, 275, 277, 338, 346, 408, 410, 412, 416, 417, 420, 481, 484, 573, 573, 625, 626, 646, 646, 666, 667, 730, 732, 749, 752, 776, 776, 804, 812, 841, 857, 880, 886, 888, 894, 951, 954, 962, 965, 1004, 1007, 1009, 1010, 1021, 1021, 1023, 1029, 1032, 1035, 1038, 1038, 1057, 1057, 1073, 1073, 1084, 1086, 1105, 1105, 1122, 1123, 1196, 1198, 1226, 1226, 1228, 1233, 1239, 1239, 1307, 1309, 1318, 1319, 1341, 1342, 1369, 1375, 1387, 1390, 1484, 1485, 1506, 1506, 1526, 1526, 1540, 1541, 1613, 1614, 1617, 1618, 1660, 1662, 1663, 1665, 3169, 3169, 3179, 3180, 3191, 3191, 3192, 3192, 3207, 3207, 3217, 3218, 3226, 3226, 3227, 3228, 3242, 3243, 3246, 3265], "q = (1/2, 1/2, 0)": [25, 45, 55, 57, 60, 67, 71, 75, 79, 80, 82, 83, 86, 87, 92, 94, 95, 106, 109, 111, 114, 120, 131, 131, 134, 134, 141, 141, 145, 154, 158, 162, 167, 168, 169, 172, 182, 183, 188, 197, 198, 207, 210, 217, 226, 229, 236, 236, 274, 278, 338, 341, 407, 410, 413, 414, 418, 419, 481, 484, 571, 573, 625, 626, 648, 648, 664, 666, 732, 732, 749, 753, 776, 776, 802, 813, 843, 853, 880, 887, 889, 893, 952, 956, 963, 963, 1004, 1007, 1009, 1010, 1020, 1022, 1023, 1029, 1033, 1034, 1038, 1038, 1056, 1057, 1072, 1073, 1087, 1087, 1106, 1108, 1122, 1123, 1199, 1199, 1219, 1220, 1232, 1234, 1239, 1240, 1307, 1309, 1318, 1318, 1340, 1341, 1369, 1374, 1388, 1393, 1482, 1484, 1506, 1506, 1528, 1530, 1540, 1541, 1610, 1611, 1620, 1621, 1660, 1662, 1662, 1663, 3169, 3169, 3180, 3180, 3191, 3192, 3192, 3192, 3207, 3207, 3217, 3217, 3226, 3226, 3228, 3228, 3243, 3246, 3250, 3254], "q = (0, 0, 1/2)": [37, 37, 51, 51, 62, 62, 69, 69, 73, 73, 89, 89, 97, 97, 109, 109, 112, 112, 114, 114, 124, 124, 126, 126, 134, 134, 141, 141, 150, 150, 161, 161, 162, 162, 174, 174, 179, 179, 185, 185, 193, 193, 215, 215, 226, 226, 235, 235, 279, 279, 340, 340, 408, 408, 415, 415, 418, 418, 482, 482, 573, 573, 626, 626, 646, 646, 667, 667, 731, 731, 751, 751, 776, 776, 809, 809, 852, 852, 882, 882, 895, 895, 953, 953, 964, 964, 1005, 1005, 1009, 1009, 1022, 1022, 1025, 1025, 1035, 1035, 1038, 1038, 1057, 1057, 1073, 1073, 1085, 1085, 1105, 1105, 1122, 1122, 1197, 1197, 1226, 1226, 1231, 1231, 1236, 1236, 1308, 1308, 1318, 1318, 1341, 1341, 1372, 1372, 1389, 1389, 1484, 1484, 1506, 1506, 1526, 1526, 1540, 1540, 1613, 1613, 1618, 1618, 1662, 1662, 1662, 1662, 3169, 3169, 3180, 3180, 3191, 3191, 3192, 3192, 3207, 3207, 3217, 3217, 3226, 3226, 3228, 3228, 3242, 3242, 3252, 3252], "q = (1, 0, 1/2)": [43, 43, 45, 45, 66, 66, 67, 67, 82, 82, 89, 89, 93, 93, 103, 103, 106, 106, 114, 114, 116, 116, 130, 130, 138, 138, 143, 143, 152, 152, 158, 158, 166, 166, 175, 175, 181, 181, 188, 188, 197, 197, 210, 210, 223, 223, 234, 234, 278, 278, 339, 339, 408, 408, 414, 414, 419, 419, 483, 483, 571, 571, 625, 625, 649, 649, 663, 663, 732, 732, 751, 751, 776, 776, 814, 814, 848, 848, 885, 885, 890, 890, 954, 954, 963, 963, 1006, 1006, 1009, 1009, 1021, 1021, 1028, 1028, 1035, 1035, 1036, 1036, 1056, 1056, 1071, 1071, 1088, 1088, 1107, 1107, 1123, 1123, 1204, 1204, 1219, 1219, 1228, 1228, 1240, 1240, 1308, 1308, 1317, 1317, 1340, 1340, 1369, 1369, 1392, 1392, 1482, 1482, 1505, 1505, 1530, 1530, 1540, 1540, 1609, 1609, 1620, 1620, 1660, 1660, 1662, 1662, 3169, 3169, 3179, 3179, 3191, 3191, 3192, 3192, 3207, 3207, 3217, 3217, 3226, 3226, 3228, 3228, 3243, 3243, 3248, 3248], "q = (1/2, 1/2, 1/2)": [52, 61, 62, 63, 64, 65, 66, 71, 77, 80, 86, 88, 93, 94, 98, 100, 103, 106, 108, 112, 117, 120, 132, 134, 136, 136, 138, 141, 146, 147, 157, 160, 163, 168, 172, 173, 179, 182, 186, 189, 198, 201, 209, 214, 224, 224, 235, 237, 277, 278, 339, 340, 408, 409, 414, 416, 417, 419, 482, 484, 571, 574, 625, 626, 648, 648, 665, 666, 731, 732, 750, 751, 776, 776, 812, 813, 847, 851, 883, 883, 892, 894, 954, 955, 961, 965, 1005, 1006, 1008, 1009, 1021, 1022, 1025, 1027, 1034, 1036, 1037, 1037, 1056, 1057, 1072, 1072, 1086, 1087, 1107, 1107, 1122, 1123, 1199, 1199, 1218, 1221, 1234, 1234, 1237, 1238, 1308, 1308, 1317, 1318, 1341, 1341, 1370, 1372, 1389, 1391, 1482, 1483, 1506, 1506, 1528, 1529, 1540, 1540, 1609, 1612, 1619, 1620, 1661, 1662, 1662, 1662, 3169, 3169, 3179, 3180, 3191, 3191, 3192, 3192, 3207, 3207, 3217, 3217, 3226, 3226, 3227, 3228, 3244, 3245, 3247, 3248]}, "dispersion_cm-1": {"(ζ, 0, 0)": {"ζ = 0": [0, 0, 0, 54, 56, 58, 67, 73, 78, 80, 81, 84, 85, 92, 98, 98, 103, "…", 3228, 3243, 3246, 3249, 3270], "ζ = 1/2*": [20, 26, 42, 58, 61, 66, 69, 72, 73, 77, 85, 85, 91, 91, 96, 98, "…", 3227, 3227, 3243, 3245, 3246, 3267], "ζ = 1": [17, 35, 41, 47, 49, 53, 58, 59, 67, 73, 86, 89, 98, 99, 102, "…", 3228, 3242, 3243, 3246, 3265]}, "(0, ζ, 0)": {"ζ = 0": [0, 0, 0, 54, 55, 58, 67, 73, 78, 81, 81, 84, 85, 91, 98, 103, 104, 104, "…", 3228, 3243, 3244, 3247, 3249], "ζ = 1/2*": [14, 21, 45, 56, 59, 59, 67, 71, 74, 80, 81, 87, 87, 88, 92, 98, "…", 3228, 3242, 3243, 3246, 3256], "ζ = 1": [17, 35, 41, 47, 49, 53, 58, 59, 67, 73, 86, 89, 98, 99, 102, "…", 3228, 3242, 3243, 3246, 3265]}, "(0, 0, ζ)": {"ζ = 0": [0, 0, 0, 54, 55, 58, 67, 73, 78, 80, 84, 84, 85, 92, 98, 98, 103, "…", 3228, 3243, 3246, 3249, 3265], "ζ = 1/4*": [20, 37, 51, 63, 66, 68, 70, 71, 74, 81, 85, 86, 88, 91, 94, "…", 3228, 3244, 3246, 3246, 3261], "ζ = 1/2": [37, 37, 51, 51, 62, 62, 69, 69, 73, 73, 89, 89, 97, 97, 109, 109, 112, 112, 114, 114, 124, 124, 126, 126, 135, 135, 141, 141, 150, 150, "…", 3217, 3217, 3226, 3226, 3228, 3228, 3242, 3242, 3252, 3252]}}, "density_of_states": {"bin_width_cm-1": 200, "percent_of_modes": [26, 7, 6, 7, 7, 14, 10, 5, 5, 0, 0, 0, 0, 0, 0, 5, 7]}, "mean_frequency_cm-1": 1032, "mean_frequency_by_element_cm-1": {"N": 799, "H": 1684, "Mn": 142, "C": 870, "Cl": 144}, "debye_temperature_of_the_mean_frequency_K": 1979, "widest_gap_cm-1": 1504, "branch_groups": [{"branches": 48, "range_cm-1": [0, 240], "kinetic_energy_percent": {"Cl": 50, "C": 26, "Mn": 12}}, {"branches": 2, "range_cm-1": [274, 279], "kinetic_energy_percent": {"C": 60, "N": 24, "H": 15}}, {"branches": 2, "range_cm-1": [338, 346], "kinetic_energy_percent": {"C": 62, "N": 29}}, {"branches": 6, "range_cm-1": [406, 420], "kinetic_energy_percent": {"C": 71, "H": 25}}, {"branches": 2, "range_cm-1": [481, 485], "kinetic_energy_percent": {"C": 69, "H": 18, "N": 13}}, {"branches": 2, "range_cm-1": [569, 574], "kinetic_energy_percent": {"C": 54, "H": 27, "N": 18}}, {"branches": 2, "range_cm-1": [625, 626], "kinetic_energy_percent": {"C": 66, "N": 27}}, {"branches": 2, "range_cm-1": [646, 650], "kinetic_energy_percent": {"C": 88}}, {"branches": 2, "range_cm-1": [663, 667], "kinetic_energy_percent": {"C": 88}}, {"branches": 2, "range_cm-1": [730, 733], "kinetic_energy_percent": {"C": 67, "N": 17, "H": 16}}, {"branches": 2, "range_cm-1": [748, 753], "kinetic_energy_percent": {"C": 54, "H": 35, "N": 10}}, {"branches": 2, "range_cm-1": [776, 776], "kinetic_energy_percent": {"C": 72, "N": 15, "H": 13}}, {"branches": 2, "range_cm-1": [801, 816], "kinetic_energy_percent": {"H": 85, "C": 14}}, {"branches": 2, "range_cm-1": [841, 857], "kinetic_energy_percent": {"H": 63, "C": 34}}, {"branches": 4, "range_cm-1": [880, 895], "kinetic_energy_percent": {"H": 79, "C": 20}}, {"branches": 4, "range_cm-1": [951, 965], "kinetic_energy_percent": {"H": 73, "C": 22}}, {"branches": 4, "range_cm-1": [1003, 1010], "kinetic_energy_percent": {"H": 69, "C": 29}}, {"branches": 8, "range_cm-1": [1019, 1039], "kinetic_energy_percent": {"H": 47, "C": 37, "N": 17}}, {"branches": 2, "range_cm-1": [1055, 1058], "kinetic_energy_percent": {"C": 80, "H": 16}}, {"branches": 2, "range_cm-1": [1070, 1074], "kinetic_energy_percent": {"H": 51, "C": 43}}, {"branches": 2, "range_cm-1": [1084, 1089], "kinetic_energy_percent": {"C": 53, "H": 41}}, {"branches": 2, "range_cm-1": [1105, 1108], "kinetic_energy_percent": {"H": 68, "C": 26}}, {"branches": 2, "range_cm-1": [1122, 1126], "kinetic_energy_percent": {"H": 54, "C": 40}}, {"branches": 2, "range_cm-1": [1196, 1208], "kinetic_energy_percent": {"H": 84, "C": 15}}, {"branches": 6, "range_cm-1": [1218, 1243], "kinetic_energy_percent": {"H": 86}}, {"branches": 2, "range_cm-1": [1307, 1309], "kinetic_energy_percent": {"C": 76, "H": 24}}, {"branches": 2, "range_cm-1": [1317, 1319], "kinetic_energy_percent": {"H": 57, "C": 42}}, {"branches": 2, "range_cm-1": [1340, 1342], "kinetic_energy_percent": {"H": 61, "C": 39}}, {"branches": 2, "range_cm-1": [1367, 1375], "kinetic_energy_percent": {"C": 66, "H": 17, "N": 17}}, {"branches": 2, "range_cm-1": [1387, 1394], "kinetic_energy_percent": {"C": 55, "H": 27, "N": 18}}, {"branches": 2, "range_cm-1": [1481, 1488], "kinetic_energy_percent": {"C": 62, "H": 37}}, {"branches": 2, "range_cm-1": [1504, 1508], "kinetic_energy_percent": {"C": 53, "H": 42}}, {"branches": 2, "range_cm-1": [1526, 1530], "kinetic_energy_percent": {"C": 59, "H": 35}}, {"branches": 2, "range_cm-1": [1539, 1541], "kinetic_energy_percent": {"C": 60, "H": 35}}, {"branches": 4, "range_cm-1": [1608, 1621], "kinetic_energy_percent": {"C": 54, "N": 29, "H": 17}}, {"branches": 4, "range_cm-1": [1660, 1665], "kinetic_energy_percent": {"C": 84, "H": 11}}, {"branches": 2, "range_cm-1": [3169, 3169], "kinetic_energy_percent": {"H": 91}}, {"branches": 2, "range_cm-1": [3179, 3180], "kinetic_energy_percent": {"H": 92}}, {"branches": 4, "range_cm-1": [3191, 3192], "kinetic_energy_percent": {"H": 91}}, {"branches": 2, "range_cm-1": [3207, 3207], "kinetic_energy_percent": {"H": 91}}, {"branches": 2, "range_cm-1": [3217, 3218], "kinetic_energy_percent": {"H": 92}}, {"branches": 4, "range_cm-1": [3226, 3228], "kinetic_energy_percent": {"H": 91}}, {"branches": 4, "range_cm-1": [3242, 3275], "kinetic_energy_percent": {"H": 93}}], "zero_point_energy_meV_per_atom": 191.9, "vibrational_free_energy_meV_per_atom": {"50 K": 192, "100 K": 190, "200 K": 183, "298 K": 171, "600 K": 114, "1000 K": 0}, "vibrational_entropy_J_per_K_mol_atoms": {"50 K": 1.6, "100 K": 4.5, "200 K": 9.4, "298 K": 13.2, "600 K": 22.6, "1000 K": 31.9}, "isochoric_heat_capacity_J_per_K_mol_atoms": {"50 K": 2.9, "100 K": 5.7, "200 K": 8.4, "298 K": 10.8, "600 K": 16.3, "1000 K": 20.0}, "isochoric_specific_heat_at_298_K_J_per_g_K": 0.818, "mean_on_site_force_constant_N_per_m": {"N": 884, "H": 234, "Mn": 79, "C": 817, "Cl": 50}, "rms_displacement_along_one_axis_at_298_K_Å": null, "rms_displacement_along_one_axis_at_0_K_Å": null, "rms_displacement_by_axis_at_298_K_Å": null}, "structure": {"cell": {"a": 15.368, "b": 12.605, "c": 6.797, "beta": 114.12}, "sites": [["N", "8f", 0.2316, 0.0842, 0.1419], ["H", "8f", 0.0501, 0.2485, 0.9069], ["H", "8f", 0.0754, 0.0899, 0.3258], ["H", "8f", 0.2165, 0.2437, 0.1862], ["H", "8f", 0.1994, 0.4132, 0.7415], ["H", "8f", 0.2422, 0.0769, 0.6005], ["Mn", "4e", 0, 0.419, 0.25], ["C", "8f", 0.0487, 0.0801, 0.835], ["C", "8f", 0.0891, 0.1747, 0.9395], ["C", "8f", 0.1028, 0.0132, 0.3958], ["C", "8f", 0.1812, 0.1744, 0.0949], ["C", "8f", 0.1952, 0.0088, 0.5488], ["Cl", "8f", 0.0998, 0.4394, 0.0233], ["Cl", "8f", 0.1115, 0.2831, 0.4825]], "relaxed_in": "r²SCAN+rVV10", "starting_structure": "a measured one from the Crystallography Open Database"}, "ground_state": {"method": "r²SCAN+rVV10", "program": "dft", "energy_above_hull_meV_per_atom": 181, "magnetic_order": "antiferromagnetic", "kind_of_order_is_decided_in_this_method": false}, "notes_on_the_results": {"notes": ["The mode of 17 cm⁻¹ at the zone-boundary point q = (1, 0, 0) is within the calculation's noise of zero, and so might be imaginary.", "The zone's boundary is listed only where a wave doubles the cell. The softest mode there has 41% of its kinetic energy on C, 28% on Cl, 13% on Mn and 12% on N. H moves furthest.", "A mode at Γ or on the zone's boundary is too soft, beside the calculation's noise, to be sure of its frequency or that it's real, so the displacements are unsettled and may be far off, and the sums at 50 to 200 K are less sure than the rest.", "The forces are those of its calculated antiferromagnetic order at 0 K.", "The remaining notes are on the crystal's structure and ground state.", "The magnetic order is undecided, since the lowest states are too close to rank with confidence.", "The gap depends on the order: in r²SCAN+rVV10 and on the same k-points, another state, with a net moment of 5.0 μB per formula unit, has a gap that is 0.06 eV narrower."]}, "run_times": {"this_property": ["r²SCAN+rVV10 single point, 371 runs (spin-polarised): from 73 s (54 atoms, 96 k-points) to 10 min (108 atoms, 48 k-points) on 16 vCPUs, summing to 24 h.", "PBEsol+U single point (54 atoms, 18 k-points, spin-polarised): 10 s on 16 vCPUs (AMD EPYC).", "PBEsol+U relaxation, 2 runs (54 atoms, spin-polarised): 65 s (75 k-points, 2 steps) and 67 s (18 k-points, 11 steps) on 16 vCPUs (Intel Xeon).", "PBEsol+U single point with band energies, 3 runs (54 atoms, 75 k-points, spin-polarised): from 59 s (bands at 15 k-points) to 91 s (bands at 36 k-points) on 16 vCPUs (Intel Xeon), summing to 3.6 min.", "PBEsol+U DFPT permittivity and Born charges with their ground state (54 atoms, 36 k-points, further k-points of its own for the field's response, spin-polarised): 4.2 min on 16 vCPUs (Intel Xeon).", "phonopy, phonon spectrum and thermal properties from given force constants (54 atoms): 20 s on 4 vCPUs (AMD EPYC).", "phonopy, phonon density of states from given force constants (54 atoms): 8 s on 4 vCPUs (AMD EPYC).", "phonopy, phonon dispersion from given force constants (54 atoms): 3 s on 4 vCPUs (AMD EPYC).", "Together these used 386 vCPU-hours."]}}